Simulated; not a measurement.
{"formula": "NaGdCoWO6", "space_group": "P2_1", "property": "altermagnetism and spin splitting", "method": {"name": "r²SCAN+U (U = 2.3 eV on Co and 3 eV on W)", "program": "dft", "known_error": "Its classing of a given order agreed with a second analysis for all 137 antiferromagnets in our tests, so it is as sure as the calculated order and structure."}, "notes": ["These values belong to the calculated collinear order, which may well not be the real one, and another order would have others.", "The values leave out spin–orbit coupling.", "The remaining notes are on the crystal's structure and ground state.", "In our tests on oxides, the gap in r²SCAN with a U missed measured ones by 0.5 eV on average, and was about as often too wide as too narrow.", "r²SCAN+U can choose the wrong magnetic order, or give one to a crystal that really has none."], "values": {"is_altermagnet": false, "largest_spin_moment_within_a_sphere_μB": 6.86, "best_other_order_less_best_altermagnet_meV_per_magnetic_atom": -1.4}, "structure": {"cell": {"a": 5.388, "b": 5.543, "c": 7.811, "beta": 90.28}, "sites": [["Na", "2a", 0.2457, 0, 0.0008], ["Gd", "2a", 0.2637, 0.0968, 0.5004], ["Co", "2a", 0.2501, 0.5419, 0.7519], ["W", "2a", 0.2409, 0.5374, 0.2334], ["O", "2a", 0.0479, 0.2195, 0.7802], ["O", "2a", 0.074, 0.2422, 0.2137], ["O", "2a", 0.1504, 0.5061, 0.4938], ["O", "2a", 0.3313, 0.5689, 0.011], ["O", "2a", 0.4412, 0.8125, 0.312], ["O", "2a", 0.4698, 0.8403, 0.6905]], "relaxed_in": "r²SCAN+U (U = 2.3 eV on Co and 3 eV on W)", "starting_structure": "a calculated one from the Open Quantum Materials Database"}, "ground_state": {"method": "r²SCAN+U", "program": "dft", "energy_above_hull_meV_per_atom": 0, "magnetic_order": "antiferromagnetic"}, "notes_on_the_results": {"notes": ["In the calculated order, Co spins are opposed in all of the Co–Co pairs at 5.39 Å and in all at 5.46 Å. In the calculated order, Gd spins are parallel out to 3.76 Å, and opposed in all of the Gd–Gd pairs at 3.97 Å and in all at 5.39 Å. The real crystal's pattern can be another.", "It isn't an altermagnet, since a translation takes one spin's atoms to the other's, which makes the two spins' bands the same at every k-point. Of the orders that were searched, the best altermagnet lies 1.4 meV per Gd or Co atom higher. That compares the best order of each sort on the structure and k-points of the search's rougher runs, and so leaves out what each gains by relaxing."]}}